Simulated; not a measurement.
{"formula": "CuSb3(PO4)6", "space_group": "R3", "property": "electric field gradients and quadrupole couplings", "method": {"name": "r²SCAN", "program": "dft", "known_error": "In our tests on 74 crystals, none a known magnet or with a U, 83 quadrupole couplings lay typically 10% from the measured ones, but small ones can be far off, and in four salts with nearly degenerate d orbitals Fe's Mössbauer splittings were mostly 1.6 to 3 times too large."}, "notes": ["The gradients are for atoms at rest. Vzz is the tensor's principal value of largest size. A coupling is the size of eQVzz/h, for the isotope's tabulated quadrupole moment Q (Stone, IAEA, INDC(NDS)-0833, 2021). A site's number counts its element's sites in the structure's order.", "Spin–orbit coupling is left out, which can move the gradients at and beside Sb. In our tests it moved some heavy elements' by next to nothing, and Bi's in Bi₂Se₃ by over half.", "The gradients are those of the magnetic state, whose order, uneven filling of the orbitals or slight distortion can give a site a gradient or an asymmetry that the structure's symmetry forbids. Where it makes a site's atoms differ, the largest is given. An NQR line leaves out the hyperfine field of that order, which would split it.", "The remaining notes are on the crystal's structure and ground state.", "r²SCAN can choose the wrong magnetic order, or give one to a crystal that really has none."], "caution": "The crystal's structure or ground state is in some doubt; see the notes after the results.", "values": {"sites": {"Cu": {"Vzz_1e21_V_per_m2": -0.155, "asymmetry": 0.0, "Vzz_axis": "along c", "isotope": "63Cu", "quadrupole_coupling_size_MHz": 0.827, "highest_NQR_line_MHz": 0.413}, "Sb1": {"Vzz_1e21_V_per_m2": -1.56, "asymmetry": 0.0, "isotope": "121Sb", "quadrupole_coupling_size_MHz": 20.5, "highest_NQR_line_MHz": 6.15}, "Sb2": {"Vzz_1e21_V_per_m2": -0.84, "asymmetry": 0.0, "isotope": "121Sb", "quadrupole_coupling_size_MHz": 11.0, "highest_NQR_line_MHz": 3.3}, "Sb3": {"Vzz_1e21_V_per_m2": 0.53, "asymmetry": 0.0, "isotope": "121Sb", "quadrupole_coupling_size_MHz": 6.91, "highest_NQR_line_MHz": 2.07}, "P1": {"Vzz_1e21_V_per_m2": -3.31, "asymmetry": 0.25}, "P2": {"Vzz_1e21_V_per_m2": -3.97, "asymmetry": 0.53}, "O1": {"Vzz_1e21_V_per_m2": 13.1, "asymmetry": 0.46, "isotope": "17O", "quadrupole_coupling_size_MHz": 8.14, "highest_NQR_line_MHz": 2.35}, "O2": {"Vzz_1e21_V_per_m2": 13.8, "asymmetry": 0.31, "isotope": "17O", "quadrupole_coupling_size_MHz": 8.56, "highest_NQR_line_MHz": 2.52}, "O3": {"Vzz_1e21_V_per_m2": 10.1, "asymmetry": 0.52, "isotope": "17O", "quadrupole_coupling_size_MHz": 6.26, "highest_NQR_line_MHz": 1.79}, "O4": {"Vzz_1e21_V_per_m2": 14.1, "asymmetry": 0.21, "isotope": "17O", "quadrupole_coupling_size_MHz": 8.73, "highest_NQR_line_MHz": 2.6}, "O5": {"Vzz_1e21_V_per_m2": 13.9, "asymmetry": 0.16, "isotope": "17O", "quadrupole_coupling_size_MHz": 8.63, "highest_NQR_line_MHz": 2.58}, "O6": {"Vzz_1e21_V_per_m2": 13.3, "asymmetry": 0.47, "isotope": "17O", "quadrupole_coupling_size_MHz": 8.25, "highest_NQR_line_MHz": 2.38}, "O7": {"Vzz_1e21_V_per_m2": 12.6, "asymmetry": 0.39, "isotope": "17O", "quadrupole_coupling_size_MHz": 7.79, "highest_NQR_line_MHz": 2.27}, "O8": {"Vzz_1e21_V_per_m2": 10.4, "asymmetry": 0.46, "isotope": "17O", "quadrupole_coupling_size_MHz": 6.42, "highest_NQR_line_MHz": 1.85}}}, "structure": {"cell": {"a": 8.249, "c": 22.212}, "sites": [["Cu", "3a", 0, 0, -0.0001], ["Sb", "3a", 0, 0, 0.2087], ["Sb", "3a", 0, 0, 0.4937], ["Sb", "3a", 0, 0, 0.7016], ["P", "9b", 0.0036, 0.2839, 0.0983], ["P", "9b", 0.0052, 0.7126, 0.6022], ["O", "9b", 0.0324, 0.2022, 0.4404], ["O", "9b", 0.0849, 0.2223, 0.752], ["O", "9b", 0.0887, 0.2221, 0.0501], ["O", "9b", 0.1347, 0.6661, 0.208], ["O", "9b", 0.1439, 0.4616, 0.8266], ["O", "9b", 0.1657, 0.7001, 0.9292], ["O", "9b", 0.1963, 0.7526, 0.3177], ["O", "9b", 0.2011, 0.7589, 0.6155]], "relaxed_in": "r²SCAN", "starting_structure": "a calculated one from the Alexandria database"}, "ground_state": {"method": "r²SCAN", "program": "dft", "energy_above_hull_meV_per_atom": 0, "magnetic_order": "ferromagnetic", "kind_of_order_is_decided_in_this_method": false}, "notes_on_the_results": {"notes": ["By Löwdin's projections, Cu's d orbitals hold 8.87 electrons, and dxy + dx²−y² − (dxz + dyz)/2 − dz² is 0.00, with z along the axis of Vzz. These counts move charge from anions to cations, so they compare only between sites with like neighbours, and to about 0.03 electron. A positive imbalance makes Vzz more positive, but uneven p orbitals, which aren't counted, often outweigh it.", "The remaining notes are on the crystal's structure and ground state.", "Learned potentials relaxed some other structures of this formula and put them higher, and DFT didn't calculate them, so one may still be lower.", "The magnetic order is undecided, since the lowest states are too close to rank with confidence. The spins lie 8.2 Å or more apart and hardly couple, so they would be paramagnetic at all but the lowest temperatures.", "Without a U, the gap in r²SCAN of a compound with moments on an open d shell can be several times too narrow."]}, "run_times": {"this_property": ["r²SCAN single point with electric field gradients (34 atoms, 128 k-points, spin-polarised): 50 s on 16 vCPUs (AMD EPYC).", "r²SCAN single point (34 atoms, 128 k-points, spin-polarised): 87 s on 16 vCPUs (AMD EPYC).", "Together these used 37 vCPU-minutes."]}}